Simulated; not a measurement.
{"formula": "Nb2O5", "space_group": "P2_12_12_1", "property": "vacancy", "of": {"defect": "Nb vacancy", "site": ["Nb", "4a", 0.0796, 0.052, 0.2429], "charge": 0}, "method": {"name": "r²SCAN supercell, relaxed in a fixed cell", "program": "dft", "known_error": "In 25 pure metals the vacancy's energy was 0.3 eV from the measured one on average and up to 1.1 eV off, and five vacancies other than O's in compounds with a gap were 0.2 to 1.1 eV too low; no alloy or metallic compound was checked, and of magnetic compounds only two oxides, whose O vacancies were 0.3 and 0.9 eV too high."}, "notes": ["It is in a supercell of 112 atoms that repeats every 12.6 Å.", "In the compound the chemical potential of Nb is at most its element's, and wherever it is lower, the vacancy costs less by as much.", "Only the neutral defect was calculated, though in a crystal with a gap a charged one may cost less.", "An element's sites are numbered in the order in which the structure lists them.", "The remaining notes are on the crystal's structure and ground state.", "In a wide-gap oxide of Ti, V, Nb, Ta, Mo or W, the gap in r²SCAN is typically 0 to 15% below the measured edge of absorption, by our tests."], "caution": "The crystal's structure or ground state is in some doubt; see the notes after the results.", "structure": {"cell": {"a": 5.068, "b": 7.406, "c": 10.91}, "sites": [["Nb", "4a", 0.0796, 0.052, 0.2429], ["Nb", "4a", 0.1646, 0.5891, 0.9549], ["O", "4a", 0.0141, -0.0144, 0.4144], ["O", "4a", 0.0583, 0.3087, 0.5464], ["O", "4a", 0.1034, 0.0108, 0.6849], ["O", "4a", 0.1373, 0.6142, 0.3907], ["O", "4a", 0.1161, 0.3027, 0.2927]], "relaxed_in": "r²SCAN", "starting_structure": "a calculated one from the Materials Project"}, "values": {"formation_energy_with_its_atom_put_in_its_element_eV": 12.74, "the_same_with_no_atom_moved_eV": 18.61, "element_as": "bcc Nb (space group Im-3m)", "change_of_net_moment_muB": 1.0}, "ground_state": {"method": "r²SCAN", "program": "dft", "energy_above_hull_meV_per_atom": 66, "magnetic_order": "none"}, "notes_on_the_results": {"notes": ["Of the sites that DFT relaxed, the cheapest is Nb1.", "Relaxing moves the nearest atoms: 5 O by between 0.94 Å inwards and 0.28 Å outwards. That counts only the distance from the site, and the whole move is up to 1.98 Å. The distances that shorten by 0.4 Å or more, to under 3.6 Å, are 2 O–O from 2.97 to 1.34 Å, 1 Nb–O from 4.05 to 3.20 Å, 1 Nb–O from 4.88 to 3.23 Å, 1 O–O from 2.76 to 2.22 Å and 1 O–O from 4.36 to 2.94 Å.", "The crystal's gap in r²SCAN is 3.56 eV, and the vacancy leaves 1.0 electrons in it, about 0.7 eV above the valence band, and 1.0 empty states in it, about 2.4 eV above the valence band.", "A learned potential (PET-OMat) gave DFT its first guess. It also pushed the atoms around this vacancy to look for other minima, and the lowest that it reached in that way led DFT to the form that counts. Such a search can miss a still lower one. Ten further starting structures for DFT, on one of the sites, had a new bond or two between the vacancy's anions, or one anion moved into the empty site. Those gave no clearly lower form. Also relaxed: Nb1 from its first guess, 0.19 eV higher (its largest move is O's 1.82 Å, its shortest new contact is O–O at 1.24 Å and its highest filled level lies about 0.6 eV above the valence band); Nb1 from a starting structure with an anion in the empty site, 0.30 eV higher (its largest move is O's 2.33 Å, its shortest new contact is O–O at 1.29 Å and its highest filled level lies about 0.7 eV above the valence band); Nb1 from a starting structure with bonded anions, 0.60 eV higher (its largest move is O's 1.92 Å and its shortest new contact is O–O at 1.21 Å); Nb1 from a starting structure with bonded anions, 0.86 eV higher; Nb1 from a starting structure with an anion in the empty site, 0.91 eV higher; Nb1 from a starting structure with an anion in the empty site, 0.95 eV higher; Nb1 from a starting structure with bonded anions, 1.53 eV higher; Nb1 from the undistorted crystal, 1.90 eV higher; Nb1 from a starting structure with bonded anions, 2.09 eV higher; Nb1 from a starting structure with bonded anions, 2.31 eV higher. A further site was relaxed only with that potential, which can't rule out Nb2.", "The remaining notes are on the crystal's structure and ground state.", "The crystal's relaxation moved far from the starting structure.", "The crystal lies 66 meV per atom above another structure of this formula, a measured one (COD 1528678) in space group C2/c."]}, "run_times": {"this_property": ["The learned potential PET-OMat, relaxations of a supercell with a vacancy (111 atoms, 2 defect positions): 4.4 min on 16 vCPUs (Intel Xeon).", "r²SCAN relaxation in a fixed cell, 27 runs (4 k-points): from 26 s (112 atoms, 7 steps) to 4.8 min (111 atoms, 18 steps) on 16 vCPUs, summing to 68 min.", "r²SCAN single point, 28 runs (111 atoms, spin-polarised): from 23 s (4 k-points) to 4.3 min (16 k-points) on 16 vCPUs, summing to 30 min.", "r²SCAN single point, 2 runs (28 atoms): 21 s (16 k-points) and 45 s (64 k-points) on 4 vCPUs (Intel Xeon).", "Together these used 27 vCPU-hours.", "Its runs, timed or not, include those on the perfect crystal, but not any shared ones behind its element's energy."]}}